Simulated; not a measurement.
{"defect": "interstitial H", "place": "5.6 Å into the amorphous Al₂O₃ from interface 1, monolayer WSe₂ under amorphous Al₂O₃", "stack": "amorphous Al₂O₃ on monolayer WSe₂", "series": ["interstitial H in a stack of amorphous Al₂O₃ on monolayer WSe₂, by its depth at interface 1, monolayer WSe₂ under amorphous Al₂O₃"], "model": "The clean cell has 220 atoms and is 13.2 × 11.4 Å in the plane. It repeats 6 Å of monolayer WSe₂ and 13 Å of amorphous Al₂O₃, with no vacuum. The periodic stack alternates unstrained monolayer WSe₂ with amorphous Al₂O₃, whose outermost O atoms are 11 Å apart, across van der Waals gaps. The oxide's faces have 2.7 H atoms per nm², in six hydroxyl groups and one water molecule that is bound to Al. The oxide was melted and quenched alone, between flat walls, on the learned potential NEP89, and then annealed on the learned potential PET-MAD, while a restraint kept the film from polarising along the normal. This one was chosen from 8 that r²SCAN+rVV10 relaxed, by their energies, gaps, built-in fields and odd coordinations. r²SCAN+rVV10 aged it by keeping whichever of 126 local disturbances lowered it, and relaxed its atoms and its period. It is one model of many possible local structures.", "method": "Plane-wave PAW DFT in our DFT code, with waves that fade out about a cutoff of 510 eV and end at 561, the one k-point (¼, ¼, ¼) and 0.01 eV of Gaussian smearing. The meta-GGA r²SCAN and the screened hybrid HSE06 each relaxed all the atoms, at a fixed lattice. In this stack r²SCAN has rVV10 and HSE06 has D3(BJ), and the others have no dispersion. In the model that corrects for periodic images, the sheet has its bulk crystal's permittivities over one layer's spacing, and a further 0.6 Å of vacuum, with smoothed edges, parts it from the insulator on each side. That width was fitted to the far atoms' potentials in 58 charged states of such stacks with glasses, and in five with h-BN. The learned potential PET-MAD, which knows no charge, relaxed 70 starts near this site and proposed 28 forms. Rough neutral single points, and then the relaxed states' orbitals, suggested which charges could be stable with the Fermi level between about -1.6 and 3.1 eV on HSE06's scale below. No charge past ±4 was tried, nor past ±2 in a cell that differs from the clean one only by an O atom or an added H. r²SCAN relaxed the likeliest forms, and some that were built by rule, with the charge +1, 0 or −1. In each charge that it held, it also relaxed any new form among the lowest two that another learned potential found from those forms and 32 or more distortions. That search had two rounds, whose starts and forms are counted together, repeats included. The second had more and other distortions, and handed up to twice as many forms to r²SCAN. HSE06 relaxed the lowest of them and further starts, with the charge +1 or −1. Each charge's lowest state was then solved again, in every functional, with a free spin and a search for lower electronic states. A charge counts only if it stays at the defect. Its periodic images are removed by this study's own solution of Komsa and Pasquarello's model, with a Gaussian charge and a fitted dipole between layers of calculated permittivity, lined up at the far atoms. As a check, HSE06 relaxed each state again in a cell of twice the area, without that search. A layer's band edges are calculated apart, in the same functional on a k-mesh, and lined up by the potential at its inner atoms. They are the bulk material's, and lack a thin layer's confinement, though a monolayer's are those of the lone sheet. A crystal's have r²SCAN's shift from spin–orbit coupling, which nothing else has, and a glass's lie in the tails of its bands. No energy has vibrations or temperature.", "known_errors": "Against 10 measured levels of dangling bonds at Si and SiC under SiO₂, HSE06 was 0.58 eV off on average (28% of the gap). That failed our check, as it did no better between like cases than predicting no change. On Si its +1/0 levels were on average 0.31 eV too low (28%), and its 0/−1 levels 0.13 eV too high (12%). On SiC those of a C adatom over a second-layer C, which may not be the measured centre, were 2.01 eV too high (62%). Against 46 measured levels of main-group defects in bulk crystals, placed in the middle of such stacks' channels, HSE06 gave a value for 43, and was 0.13 eV off on average (7% of the gap). That missed our marks, but beat predicting no change between like cases. Against 24 measured levels of transition metals placed likewise, HSE06 was 0.18 eV off on average (13% of the gap). That passed our check. Against 9 measured levels in insulators, which are less surely assigned, HSE06 gave a value for 7, and was 0.54 eV off on average (8% of the insulator's calculated gap), mostly too low. That missed our marks, but beat predicting no change between like cases. Against 36 measured valence offsets at insulators, HSE06 was 0.73 eV off on average (36% of their size), mostly too low. That missed our marks, but beat predicting no change between like cases. HSE06's isotropic hyperfine couplings were a median of 22% from 9 measured ones. That missed our marks, but beat predicting no change between like cases. A 4×4 k-mesh moved r²SCAN's formation energies of seven defects by up to 0.03 eV (about 1%) in a stack on Si that is 12 Å wide, and a Si vacancy's by 0.18 eV (about 5%) in one of 11 Å. The search for forms had one round unless the method says two, and it can miss a lower one, above all in a glass. After one round, a harder search put some charge over 0.1 eV lower in r²SCAN in 18 of 70 random defects, by 0.55 eV on average (19% of those formation energies) and up to 1.3. After two, a third round did so in 8 of 50 others, by 0.47 eV on average (23% of those formation energies) and up to 1.0. A state with fewer than two unpaired electrons had our DFT code's light search for lower electronic states, and its standard one lowered none of 180 such states. In 139 defects, VASP's r²SCAN levels on the same structures differed by 0.02 eV on average (0.8% of the first layer's HSE06 gap).", "notes": ["In HSE06's charge −1 the stack has rebonded well beyond the defect, and an atom over 5 Å away has moved by over 1 Å. Its energy and levels include that rearrangement.", "In HSE06's charge −1 the whole sheet has slid along the film, as only so small a cell allows. That is in its energy.", "In HSE06's charge −1 the atoms that have moved or rebonded reach nearly or right across the cell, so that form may need its own periodic images. A cell of twice the area gave no check of it.", "The defect may have further levels in its own layer's wider gap, since a charge whose orbital lies in the bands of monolayer WSe₂ can't be kept on it here.", "In charge −1 it lies 4.3 Å into the amorphous Al₂O₃ from interface 1, monolayer WSe₂ under amorphous Al₂O₃.", "At a level outside the gap of monolayer WSe₂, one of the two charges would in time give its carrier to those bands. It stays at the defect here, since this thin cell's gap is wider or its own atoms hold it."], "conventions": "Edges, levels and orbitals count from each functional's own valence edge of monolayer WSe₂, where that layer comes nearest to the defect. A formation energy has the Fermi level there, and exchanges atoms with H₂ molecules. Atoms keep their numbers in the clean stack. The near atoms' places count from the defect's centre, with z across the layers. Each is at its periodic image nearest that, so a bond may cross the cell's edge. An IAO charge is an atom's charge in our DFT code's intrinsic atomic orbitals. A distortion leaves out any shift of the whole sheet against the film.", "band_edges_eV": {"HSE06": {"monolayer WSe₂": {"valence": 0.0, "conduction": 1.75}, "amorphous Al₂O₃": {"valence": -2.31, "conduction": 3.13}}, "HISS": {"monolayer WSe₂": {"valence": 0.0, "conduction": 1.82}, "amorphous Al₂O₃": {"valence": -2.91, "conduction": 3.6}}, "TASK": {"monolayer WSe₂": {"valence": 0.0, "conduction": 1.49}, "amorphous Al₂O₃": {"valence": -1.79, "conduction": 4.33}}, "r²SCAN": {"monolayer WSe₂": {"valence": 0.0, "conduction": 1.41}, "amorphous Al₂O₃": {"valence": -1.65, "conduction": 2.65}}}, "lowest held charges as the Fermi level rises through the gap of monolayer WSe₂": {"HSE06": ["+1"], "HISS": ["+1"], "TASK": ["+1"], "r²SCAN": ["+1"]}, "charge_transition_levels": [{"charges": "+1/−1", "eV": {"HSE06": 1.82, "HISS": 1.92, "TASK": 1.52, "r²SCAN": 1.57}, "against monolayer WSe₂": {"over the conduction edge": ["HSE06", "HISS", "TASK", "r²SCAN"]}, "in_HSE06": {"both_charges_can_be_the_lowest": true, "note": "The two charges differ in their bonds, so the distortion and any relaxation energy include that rebonding, which may have a barrier.", "from the edges of monolayer WSe₂, eV": {"over_valence": 1.82, "under_conduction": -0.08}, "from the edges of amorphous Al₂O₃, eV": {"over_valence": 4.14, "under_conduction": 1.3}}}], "charge_states": [{"charge": "+1", "formation_energy_eV": {"HSE06": -0.99, "HISS": -1.06, "r²SCAN": -0.64}, "in_HSE06": {"net_spin_moment_mu_B": 0, "atoms": [{"atom": "H221", "bonds_angstrom": {"O124": 0.989}, "iao_charge": 0.39}, {"atom": "Al49", "bonds_angstrom": {"O207": 1.783, "O188": 1.786, "O142": 1.789, "O192": 1.804}, "bond_angles_degrees": [98.4, 101.8, 103.6, 106.9, 120.0, 127.6], "iao_charge": 1.37, "iao_charge_in_the_clean_stack": 1.33}, {"atom": "O164", "bonds_angstrom": {"Al110": 1.835, "Al105": 1.858, "Al107": 1.859}, "bond_angles_degrees": [98.1, 116.8, 140.4], "iao_charge": -0.89, "iao_charge_in_the_clean_stack": -0.87}, {"atom": "Al93", "bonds_angstrom": {"O140": 1.851, "O117": 1.851, "O204": 1.861, "O209": 1.861, "O124": 2.212}, "iao_charge": 1.33, "iao_charge_in_the_clean_stack": 1.3}, {"atom": "O205", "bonds_angstrom": {"Al107": 1.865, "Al103": 1.906, "Al110": 1.907}, "bond_angles_degrees": [92.4, 95.4, 104.8], "iao_charge": -0.89, "iao_charge_in_the_clean_stack": -0.86}, {"atom": "Al103", "bonds_angstrom": {"O197": 1.795, "O118": 1.84, "O174": 1.844, "O205": 1.906, "O171": 1.931}, "iao_charge": 1.3, "iao_charge_in_the_clean_stack": 1.27}, {"atom": "O207", "bonds_angstrom": {"Al49": 1.783, "Al67": 1.85, "Al107": 1.861}, "bond_angles_degrees": [105.2, 114.8, 135.4], "iao_charge": -0.88, "iao_charge_in_the_clean_stack": -0.9}, {"atom": "Al107", "bonds_angstrom": {"O119": 1.841, "O164": 1.859, "O207": 1.861, "O205": 1.865, "O196": 2.048}, "iao_charge": 1.31, "iao_charge_in_the_clean_stack": 1.32}], "new_bonds_angstrom": {"Al68–O122": 2.24, "Al107–O207": 1.86, "O124–H221": 0.99}, "broken_bonds_angstrom": {"Al49–O164": 2.87, "Al93–O205": 2.55, "Al103–O207": 2.6, "Al107–O124": 2.89}, "largest_move_of_a_host_atom_angstrom": {"within 5 Å": 0.79, "beyond": 0.37}, "included_correction_for_periodic_images_eV": 0.12, "near_atoms_angstrom": {"H221": [0.0, 0.0, 0.0], "O124": [0.67, 0.71, 0.14], "O164": [-1.48, -0.81, 0.08], "Al107": [-1.62, 0.0, 1.75], "Al86": [2.38, 0.25, -0.54], "O205": [-2.1, 1.44, 0.67], "Al93": [-0.26, 2.52, -0.73], "Al110": [-2.48, 0.39, -0.88], "O117": [-1.31, 1.45, -1.82], "Al56": [1.38, 1.51, 1.73], "O163": [1.55, 0.14, -2.19], "O151": [-0.47, -1.7, -2.1], "O172": [2.34, -1.42, 0.25], "Al105": [-1.23, -2.49, -0.68], "O194": [0.08, -2.98, 0.45], "O196": [-0.42, 1.37, 2.69], "O119": [-0.86, -1.4, 2.68], "O140": [0.46, 3.0, 0.91], "O209": [1.26, 2.88, -1.75], "O207": [-3.36, -0.59, 2.06], "O192": [-2.93, -2.86, -0.18], "O174": [-4.23, 0.51, -0.34], "O204": [-1.21, 4.12, -0.86], "Al103": [-3.95, 1.72, 1.02], "Al49": [-3.83, -2.06, 1.16], "O118": [-3.56, 1.81, 2.82], "O197": [-4.08, 3.16, -0.04], "Al67": [-3.85, 0.19, 3.67], "O188": [-3.62, -3.32, 2.4], "O142": [-5.44, -1.74, 0.46], "O171": [-5.78, 1.84, 1.64]}}, "change of HSE06's formation energy in a cell of twice the area, eV": 0.03, "higher_forms_without_the_electronic_search": {"r²SCAN": [{"eV_higher": 0.19, "net_spin_moment_mu_B": 0, "new_bonds_angstrom": {"Al68–O122": 2.22, "Al107–O207": 1.88, "O164–H221": 1.02}, "broken_bonds_angstrom": {"Al49–O164": 3.02, "Al93–O205": 2.51, "Al103–O207": 2.58, "Al107–O124": 2.87}}, {"eV_higher": 0.7, "net_spin_moment_mu_B": 0, "new_bonds_angstrom": {"Al107–O207": 1.96, "O117–H221": 0.99}, "broken_bonds_angstrom": {"Al103–O207": 2.34, "Al107–O124": 2.69}}, {"eV_higher": 0.79, "net_spin_moment_mu_B": 0, "new_bonds_angstrom": {"O151–H221": 0.98}, "broken_bonds_angstrom": {"Al49–O164": 2.46}}]}}, {"charge": "−1", "formation_energy_eV": {"HSE06": 2.65, "HISS": 2.78, "r²SCAN": 2.49}, "in_HSE06": {"net_spin_moment_mu_B": 0, "atoms": [{"atom": "H221", "bonds_angstrom": {"Al93": 1.562}, "iao_charge": -0.23}, {"atom": "Al49", "bonds_angstrom": {"O207": 1.776, "O142": 1.803, "O188": 1.815, "O192": 1.828}, "bond_angles_degrees": [91.9, 100.1, 102.4, 104.7, 114.6, 143.2], "iao_charge": 1.35, "iao_charge_in_the_clean_stack": 1.33}, {"atom": "O164", "bonds_angstrom": {"Al110": 1.787, "Al105": 1.814, "Al107": 1.833}, "bond_angles_degrees": [97.8, 126.8, 134.1], "iao_charge": -0.89, "iao_charge_in_the_clean_stack": -0.87}, {"atom": "Al63", "bonds_angstrom": {"O182": 1.707, "O156": 1.724, "O157": 1.822, "O152": 2.0}, "bond_angles_degrees": [97.3, 98.5, 101.4, 104.4, 118.3, 131.9], "iao_charge": 1.33, "iao_charge_in_the_clean_stack": 1.33}, {"atom": "O176", "bonds_angstrom": {"Al74": 1.765, "Al98": 1.899, "Al73": 1.927}, "bond_angles_degrees": [91.9, 92.4, 118.0], "iao_charge": -0.9, "iao_charge_in_the_clean_stack": -0.89}, {"atom": "Al74", "bonds_angstrom": {"O197": 1.754, "O176": 1.765, "O167": 1.794, "O152": 1.856}, "bond_angles_degrees": [89.1, 89.8, 97.1, 109.1, 125.8, 138.6], "iao_charge": 1.34, "iao_charge_in_the_clean_stack": 1.32}, {"atom": "O200", "bonds_angstrom": {"Al88": 1.695, "Al66": 1.699}, "bond_angles_degrees": [126.9], "iao_charge": -0.93, "iao_charge_in_the_clean_stack": -0.88}, {"atom": "Al93", "bonds_angstrom": {"H221": 1.562, "O140": 1.781, "O204": 1.793, "O209": 1.801}, "bond_angles_degrees": [94.3, 101.4, 101.5, 110.7, 112.6, 134.2], "iao_charge": 1.15, "iao_charge_in_the_clean_stack": 1.3}], "new_bonds_angstrom": {"Al93–H221": 1.56, "Al98–O114": 1.99, "Al106–O117": 1.79}, "broken_bonds_angstrom": {"Al49–O164": 2.68, "Al63–O176": 2.36, "Al74–O200": 3.05, "Al93–O117": 3.36, "Al93–O124": 2.71, "Al93–O205": 2.76, "Al106–O116": 3.16, "Al110–O191": 2.46}, "largest_move_of_a_host_atom_angstrom": {"within 5 Å": 1.4, "beyond": 1.1}, "localised_orbitals": [{"eV": -1.82, "spin": "both", "filling": 1.0, "share_on_the_near_atoms": 0.52, "largest_shares": {"H221": 0.23, "O205": 0.07, "O118": 0.06, "O148": 0.05}}], "included_correction_for_periodic_images_eV": 0.09, "near_atoms_angstrom": {"O124": [0.57, 0.34, 0.63], "Al107": [-1.06, -0.04, 1.32], "H221": [-0.72, 1.35, -1.38], "O164": [-1.81, -1.01, -0.04], "Al86": [2.12, 0.04, -0.36], "O163": [1.25, -0.04, -1.98], "O205": [-2.24, 1.24, 0.68], "Al56": [1.35, 1.38, 1.88], "Al93": [-0.23, 2.62, -0.61], "O172": [2.29, -1.64, 0.34], "Al110": [-2.75, 0.3, -0.8], "O151": [-0.76, -1.95, -2.23], "O119": [-0.97, -1.45, 2.57], "O194": [-0.09, -3.08, 0.38], "O196": [-0.46, 1.32, 2.78], "O140": [0.41, 2.92, 1.02], "Al105": [-1.48, -2.65, -0.75], "O209": [1.25, 2.82, -1.62], "O117": [-2.79, 1.23, -2.29], "O204": [-1.33, 4.02, -0.83], "O207": [-3.86, -0.58, 2.02], "O192": [-3.12, -3.11, -0.15], "Al49": [-3.96, -2.11, 1.12], "O197": [-4.28, 2.89, 0.07], "O188": [-3.76, -3.4, 2.37], "O156": [-2.89, 2.94, -4.24], "O142": [-5.63, -1.96, 0.45], "O152": [-3.91, 4.79, -1.58], "Al74": [-5.25, 3.55, -1.23], "Al63": [-3.59, 4.33, -3.5], "O176": [-5.37, 2.9, -2.87], "O182": [-2.53, 5.6, -3.89], "Al98": [6.59, 1.49, -3.17], "Al88": [6.52, 3.24, 1.84], "O200": [-5.82, 4.67, 1.55], "O167": [6.35, 4.34, -1.45], "O157": [-5.17, 4.96, -4.15], "Al66": [-6.47, -5.24, 1.14], "Al73": [6.54, 4.25, -3.38]}}, "higher_forms_without_the_electronic_search": {"r²SCAN": [{"eV_higher": 0.17, "net_spin_moment_mu_B": 0, "new_bonds_angstrom": {"Al63–O117": 1.78, "Al93–H221": 1.67, "Al98–O114": 1.89, "Al106–O117": 1.89, "Al106–O156": 1.8, "Al106–O176": 2.01, "Al110–O156": 1.77}, "broken_bonds_angstrom": {"Al63–O156": 3.28, "Al63–O176": 2.54, "Al74–O200": 3.23, "Al93–O117": 4.48, "Al103–O205": 2.52, "Al106–O116": 3.91, "Al106–O191": 2.92, "Al110–O117": 4.17}}, {"eV_higher": 0.3, "net_spin_moment_mu_B": 0, "new_bonds_angstrom": {"Al51–O175": 2.08, "Al93–H221": 1.59, "Al98–O114": 1.86, "Al106–O117": 1.77, "Al110–O197": 1.82}, "broken_bonds_angstrom": {"Al63–O152": 3.09, "Al74–O200": 2.84, "Al93–O117": 3.65, "Al93–O205": 2.85, "Al98–O176": 2.54, "Al102–O178": 2.45, "Al103–O197": 2.52, "Al105–O198": 2.45, "Al106–O116": 3.11, "Al110–O164": 3.04, "Al110–O191": 3.4}}, {"eV_higher": 0.54, "net_spin_moment_mu_B": 0, "new_bonds_angstrom": {"Al51–H221": 1.73, "Al54–H221": 1.65, "Al86–H221": 1.74}, "broken_bonds_angstrom": {"Al93–O124": 2.6}}, {"eV_higher": 0.71, "net_spin_moment_mu_B": 0, "new_bonds_angstrom": {"Al53–H221": 1.78, "Al107–H221": 1.68}}, {"eV_higher": 1.1, "net_spin_moment_mu_B": 0, "new_bonds_angstrom": {"Al86–H221": 1.65, "Al93–H221": 1.68}, "broken_bonds_angstrom": {"Al93–O124": 2.94, "Al93–O205": 2.74, "Al95–O138": 2.6}}]}}], "charges_tried_and_not_held": {"r²SCAN": {"0": "an electron lay in the stack's own empty states, wholly or in part"}}, "agreement_of_the_functionals": {"formation_energies_of_one_sign": "2 of 2"}, "run_times": ["r²SCAN relaxation in our DFT code (220 atoms): 133 s on 16 vCPUs (AMD EPYC).", "search of the defect's forms with the learned potential PET-MAD, 2 runs (221 atoms): 293 to 363 s each on 16 vCPUs (AMD EPYC).", "r²SCAN single point with a search for lower states in our DFT code (220 atoms): 331 s on 16 vCPUs (AMD EPYC).", "r²SCAN rough single points on the proposed forms in our DFT code, 5 runs (221 atoms): 61 to 140 s each on 16 vCPUs (AMD EPYC 9755, Intel Xeon 6975P-C).", "r²SCAN relaxation in our DFT code, 25 runs (220 to 221 atoms): 15 to 32 s each on one H100.", "relaxations with a learned potential, and not DFT, 4 runs (221 atoms): 13 to 35 s each on one shared H100.", "r²SCAN single point with a search for lower states in our DFT code, 2 runs (221 atoms): 19 s each on one H100.", "HSE06 relaxation in our DFT code, 2 runs (220 to 440 atoms): 34 to 50 s each on one H200.", "HSE06 single point with a search for lower states in our DFT code (220 atoms): 45 s on one H200.", "HSE06 relaxation in our DFT code, 5 runs (221 to 441 atoms): 23 to 67 s each on one H100.", "HSE06 single point with a search for lower states in our DFT code, 2 runs (221 atoms): 40 s each on one H100.", "HISS single point with a search for lower states in our DFT code, 3 runs (220 to 221 atoms): 61 to 72 s each on one H100.", "TASK single point with a search for lower states in our DFT code, 2 runs (221 atoms): 20 s each on one H100.", "TASK single point with a search for lower states in our DFT code (220 atoms): 304 s on 16 vCPUs (AMD EPYC)."]}